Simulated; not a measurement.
{"material": "P6₃/mmc Zr(10-11) on I4₁/amd Sn(100)", "family": "joints between two conductors", "design": {"substrate": "Sn", "film": "Zr", "fit": 1}, "method": "One abrupt interface between two stoichiometric slabs in vacuum, at 0 K, with the film strained to the substrate. Indices are on the axes of each space group's standard setting. Each crystal was relaxed beforehand in r²SCAN+rVV10 in VASP. The learned potential PET-MAD ranked its faces and endings, and with D3 chose the arrangement, and but for magnetic metals and some other magnets set the film's thinning and inner displacements and each slab's far face, which DFT holds as they are. r²SCAN+rVV10 in our DFT code (PAW, 480 eV, dipole correction) relaxed up to 6 Å on each side of the interface, and the same atoms of each slab alone, for up to three pairs of endings. The values are those of the pair with the highest work of separation less the cost of its two cuts, which is the potential's less what the bare slabs gain in DFT.", "check_against_measurements": {"summary": "The works were compared with published values for 30 pairs. The 6 pairs of solid elements, whose values rest on estimated surface energies, were 0.27 J/m² off (root mean square), but the 24 of a metal on a carbide, nitride or boride, mostly measured as liquid drops and then raised by 28% (the median by which the solid metals' calculated surface energies exceed their liquids' measured surface tensions), were 1.3 J/m² too high on average, and their differences hardly beat predicting none (1.15 against 1.26 J/m²). The work functions of 41 faces, nearly all of elements, were 0.31 eV off, and 0.11 eV too low on average. Works between other compounds, and the distance, are unchecked. About a fifth of the library was added after this comparison: most of its magnets, ordered alloys and semimetals, every crystal of over 24 atoms, and those with Pr, Nd or a noble gas.", "properties": {"work of separation": {"bar": "missed, with an error in a change of 1.18 J/m², against a bar of 0.45 and 1.44 for predicting no change", "least_change_taken_as_resolved": "1.45 J/m²"}, "contact potential": {"bar": "missed, with an error in a change of 0.41 eV, against a bar of 0.30 and 0.82 for predicting no change", "least_change_taken_as_resolved": "0.45 eV"}}}, "warnings": ["Nothing tests how far the two crystals would react in time, or whether this interface could be grown. Other faces, endings or oxygen contents can give very different values."], "caution": "Some of these results are doubtful; see the notes after them.", "substrate": {"formula": "Sn", "space_group": "I4_1/amd", "lattice_lengths_A": [5.836, 5.836, 3.185], "face": "(100)", "cells_in_the_ending": 1, "outer_planes_before_relaxing": "Sn₂, Sn₂ at 2.9 Å", "bare_work_function_eV": 4.07}, "film": {"formula": "Zr", "space_group": "P6_3/mmc", "lattice_lengths_A": [3.236, 3.236, 5.14], "face": "(10-11)", "cells_in_the_ending": 1, "outer_planes_before_relaxing": "Zr, Zr at 0.4 Å, Zr at 2.5 Å, Zr at 2.9 Å", "note": "The lattice lengths are the unstrained crystal's, and the bare levels the strained film's.", "bare_work_function_eV": 3.95}, "fit": "2 cells of Zr(10-11) on 2 of Sn(100), with [1-210] along [001], in 37.2 Å² and 36 atoms; the film is strained by −0.3% and −1.6% in the plane and +0.9% along its normal", "values": {"work_of_separation_J_per_m2": 3.12, "shortest_distance_across_A": 2.93, "contact_potential_eV": -0.12}, "standard_errors": {}, "definitions": {"work_of_separation_J_per_m2": "The energy to part the interface into two relaxed slabs, with the film still strained.", "shortest_distance_across_A": "The shortest distance between an atom of the substrate and one of the film.", "contact_potential_eV": "The film's work function less the substrate's, on the bare faces that join."}, "search": ["the learned potential PET-MAD, with D3's dispersion, relaxed 32 placings, and has a work of separation of 3.16 J/m² for this one", "Sn ends, before relaxing and in one cell of its face, in Sn₂, Sn₂ at 2.9 Å", "Zr ends, before relaxing and in one cell of its face, in Zr, Zr at 0.4 Å, Zr at 2.5 Å, Zr at 2.9 Å"], "other_endings": [], "bonding": "shortest distance across 2.93 Å (Zr–Sn, the film's atom first); contacts within 1.17 times their covalent radii and 0.7 Å of both atoms' shortest: Zr–Sn 40.3 per nm² at 2.93–3.57 Å", "structure": {"cell_A": [[3.185, 0.0, 0.0], [0.0, 11.673, 0.0], [0.0, 0.0, 34.56]], "symbols": "Sn Sn Sn Sn Sn Sn Sn Sn Sn Sn Sn Sn Sn Sn Sn Sn Zr Zr Zr Zr Zr Zr Zr Zr Zr Zr Zr Zr Zr Zr Zr Zr Zr Zr Zr Zr", "substrate_atoms": 16, "positions_from_the_learned_potential_A": [[2.75, 2.92, 6.81], [2.75, 0.0, 6.85], [0.95, 11.67, 9.56], [1.42, 2.92, 9.55], [2.62, 2.82, 12.44], [0.73, 11.64, 12.66], [1.16, 0.11, 15.6], [2.45, 2.91, 15.34], [2.75, 8.76, 6.81], [2.75, 5.84, 6.85], [0.95, 5.84, 9.56], [1.42, 8.75, 9.55], [2.44, 8.81, 12.51], [2.84, 5.81, 12.63], [2.68, 5.93, 15.56], [1.62, 8.78, 15.36], [1.05, 0.79, 27.75], [1.04, 9.26, 27.41], [2.65, 11.19, 25.47], [2.64, 8.07, 25.0], [1.05, 9.88, 22.93], [2.63, 0.92, 22.54], [2.6, 8.54, 20.4], [1.08, 11.26, 20.13], [2.57, 1.35, 17.99], [3.13, 10.01, 17.66], [2.64, 6.62, 27.75], [2.63, 3.42, 27.41], [1.06, 5.36, 25.47], [1.04, 2.23, 25.0], [2.64, 4.04, 22.93], [1.04, 6.75, 22.54], [1.04, 2.71, 20.44], [2.63, 5.42, 20.1], [1.11, 7.2, 17.92], [0.9, 4.13, 17.63]], "relaxed_positions_A": [[2.75, 2.92, 6.81], [2.75, 0.0, 6.85], [0.95, 11.67, 9.56], [1.42, 2.92, 9.55], [2.63, 2.85, 12.38], [0.44, 11.65, 12.59], [1.19, 0.07, 15.49], [2.2, 2.85, 15.25], [2.75, 8.76, 6.81], [2.75, 5.84, 6.85], [0.95, 5.84, 9.56], [1.42, 8.75, 9.55], [2.48, 8.81, 12.49], [2.81, 5.83, 12.54], [2.45, 5.82, 15.45], [2.02, 8.75, 15.39], [0.96, 0.83, 27.7], [0.95, 9.3, 27.36], [2.57, 11.24, 25.42], [2.55, 8.11, 24.95], [0.96, 9.92, 22.88], [2.55, 0.96, 22.49], [2.52, 8.57, 20.29], [0.98, 11.33, 20.13], [2.46, 1.35, 17.95], [3.36, 10.07, 17.67], [2.56, 6.67, 27.7], [2.55, 3.47, 27.36], [0.97, 5.4, 25.42], [0.96, 2.27, 24.95], [2.55, 4.09, 22.88], [0.96, 6.8, 22.49], [0.97, 2.78, 20.38], [2.52, 5.48, 20.04], [0.97, 7.14, 17.76], [0.68, 4.1, 17.57]], "largest_force_eV_per_A": 0.075}, "notes_on_the_results": {"warnings": ["The joined cell has rearranged, moving an atom of Sn in Sn by 1.7 Å, and another search could end elsewhere.", "In the joined cell, through much of the slab of Sn, some distances between neighbours have changed by about 0.3 Å beyond any strain, so it may no longer have the structure that is named."]}, "run_times": ["structure search with the learned potential PET-MAD and D3 (36 atoms): 63 s on 16 vCPUs (AMD EPYC).", "r²SCAN+rVV10 relaxation of a slab in our DFT code, 3 runs (16 to 36 atoms): 27 to 156 s each on 16 vCPUs (AMD EPYC, Intel Xeon).", "r²SCAN+rVV10 single point of a slab in our DFT code, 3 runs (16 to 36 atoms): 14 to 133 s each on 16 vCPUs (AMD EPYC, Intel Xeon)."]}